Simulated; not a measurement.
{"formula": "Ti2Rh6B", "space_group": "Fm-3m", "property": "surface energy and work function", "of": {"face": "(1 0 0)", "terminations": ["Ti2Rh2, with Rh4B at 1.96 Å beneath it as cut", "Rh4B, with Ti2Rh2 at 1.96 Å beneath it as cut"]}, "method": {"name": "r²SCAN on a slab", "program": "dft", "known_error": "In our r²SCAN tests, work functions were 0.2 eV too low on average and up to 0.7 (37 faces of 16 crystals), and five elements' mean surface energies within 21% of measurement; compounds' are untested."}, "notes": ["The surface stress is rough: in our test on one face of a metal, it went from 0.8 to 1.9 N/m with the mesh and the thickness.", "The cut breaks 26.1 Rh–Rh (2.68 to 2.86 Å), 26.1 Ti–Rh (2.77 Å) and 3.3 Rh–B (2.02 Å) bonds per nm², for the two new faces together.", "The slab's two sides differ, so its energy and stress are their means, and any pair of numbers is in the order of the terminations.", "The slab is bare and stoichiometric. A learned potential (PET-OMat) chose its cut and starting positions, from which r²SCAN relaxed it, with its middle held. A reconstruction may have been missed, and no other thickness was tried."], "values": {"mean_surface_energy_J_per_m2": 2.56, "work_function_eV": [4.64, 5.03], "mean_tensile_surface_stress_averaged_over_directions_N_per_m": 2.2, "outer_atoms_move_out_from_slab_middle_A": [{"Rh": 0.04, "Ti": -0.22}, {"Rh": -0.1, "B": 0.2}]}, "structure": {"cell": {"a": 7.835}, "sites": [["Ti", "8c", 0.25, 0.25, 0.25], ["Rh", "24e", 0.2582, 0, 0], ["B", "4a", 0, 0, 0]], "relaxed_in": "r²SCAN", "starting_structure": "a calculated one from the Materials Project", "slab": {"atoms": 27, "thickness_A": 11.8, "surface_cell": {"a": 5.54, "b": 5.54, "gamma": 90.0}}}, "ground_state": {"method": "r²SCAN", "program": "dft", "energy_above_hull_meV_per_atom": 0, "magnetic_order": "none"}, "run_times": {"this_property": ["The learned potential PET-OMat, first guess at the structure, which DFT may not use (9 atoms): 9 s on 4 vCPUs (Intel Xeon).", "The learned potential PET-OMat, screening and relaxations of candidate slabs, 3 runs (at most 112 atoms): from 27 s (1 face) to 63 s (7 faces) on 16 vCPUs (Intel Xeon), summing to 2.2 min.", "r²SCAN relaxation in a fixed cell, 3 runs (cell with vacuum): from 27 s (27 atoms, 49 k-points, 5 steps) to 3.9 min (36 atoms, 35 k-points, 6 steps) on 4 vCPUs, summing to 5.9 min.", "r²SCAN single point, 6 runs: from 47 s (27 atoms, 100 k-points, cell with vacuum) to 2.5 min (9 atoms, 1,680 k-points) on 4 vCPUs, summing to 8.1 min.", "r²SCAN relaxation in a fixed cell (36 atoms, 35 k-points, cell with vacuum, 5 steps): 51 s on 16 vCPUs (Intel Xeon).", "r²SCAN single point (36 atoms, 70 k-points, cell with vacuum): 37 s on 16 vCPUs (Intel Xeon).", "Together these used 1.9 vCPU-hours.", "These runs were for 4 cuts of its faces together."]}}